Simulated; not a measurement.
{"formula": "La3Au2Zn3", "space_group": "Cmcm", "property": "plasma frequency and Fermi velocity", "method": {"name": "r²SCAN", "program": "The DFT code and BoltzTraP2 26.3.1", "known_error": "In our tests on 28 metals, its plasma frequencies missed the measured ones by 13% in the median and were mostly too high, most of all in the magnets Fe and FeSn, at 1.7 and 2.6 times the measured."}, "notes": ["BoltzTraP2 interpolated the bands from 1730 irreducible k-points. The sums over the Fermi surface are at 300 K, without spin–orbit coupling. The plasma frequency is Drude's, unscreened. All electrons are taken to have one mean free path λ, which isn't calculated. Correlations that make electrons heavier are left out."], "structure": {"cell": {"a": 4.61, "b": 10.76, "c": 15.772}, "sites": [["La", "4c", 0, 0.119, 0.25], ["La", "8f", 0, 0.3887, 0.0975], ["Au", "8f", 0, 0.3161, 0.6083], ["Zn", "4c", 0, 0.8283, 0.25], ["Zn", "8f", 0, 0.0988, 0.0453]], "relaxed_in": "r²SCAN", "starting_structure": "a calculated one from the Alexandria database"}, "values": {"plasma_frequency_eV": 2.77, "rms_fermi_velocity_1e5_m_per_s": 3.01, "resistivity_times_mean_free_path_1e-16_ohm_m2": 21.4, "lowest_plasma_frequency_eV": 2.45, "highest_plasma_frequency_eV": 3.28, "resistivity_times_mean_free_path_along_best_axis_1e-16_ohm_m2": 16.2, "resistivity_times_mean_free_path_along_worst_axis_1e-16_ohm_m2": 26.9}, "ground_state": {"method": "r²SCAN", "program": "dft", "energy_above_hull_meV_per_atom": 38, "magnetic_order": "none"}, "notes_on_the_results": {"notes": ["The plasma frequency is 3.28 eV along a, 2.50 along b and 2.45 along c, with a root mean square of 2.77. On their own k-mesh, these sums have 0.79 states per eV and atom at the Fermi level.", "The resistivity times λ is 16.2 × 10⁻¹⁶ Ω m² along a, 24.2 along c and 26.9 along b, with a harmonic mean of 21.4."]}, "run_times": {"this_property": ["r²SCAN single point with band energies, 10 runs (16 atoms, 120 k-points): from 15 s (bands at 50 k-points) to 2.2 min (bands at 707 k-points) on 16 vCPUs, summing to 9.4 min.", "BoltzTraP2, band interpolation and Boltzmann transport, 5 runs (16 atoms): from 2 s (11 bands, 50 irreducible k-points) to 16 s (12 bands, 1,730 irreducible k-points) on 4 vCPUs (Intel Xeon), summing to 28 s.", "Together these used 2.6 vCPU-hours."]}}